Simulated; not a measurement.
{"material": "Sm on AlSb(001)", "family": "semiconductors under one contact", "design": {"semiconductor": "AlSb", "face": "(001)", "contact": "Sm"}, "name": "Sm on AlSb(001)", "semiconductor": "AlSb", "semiconductor_face": "(001)", "contact": "Sm", "contact_structure": "double hcp", "contact_space_group": "P6_3/mmc", "spin": "none, so any magnetic order is left out", "terminating_element": null, "segregated_element": null, "method": "Periodic cells of alternating semiconductor and contact, each with two interfaces and its own orientation of the contact, which takes the strain. The learned potential PET-MAD chose each cell's endings and arrangement. Our DFT code then relaxed all but the semiconductor's middle in r²SCAN (PAW, 480 eV). A barrier joins r²SCAN's Fermi level to the bulk's HSE06 band edges through the electrostatic potential in that middle, with spin–orbit coupling in the valence edge. It and the interface energy are means of the cell's two interfaces. The interface energy is against the bulk semiconductor and the strained contact, whose strain energy is the learned potential's, at the chemical potentials given, which are in the middle of any range that is left free, and against the pure element for any added atoms. That with no reservoir has each cell at the potentials that favour it least, of those that the two crystals allow. A relaxation has settled once its forces are under 0.12 eV/Å and the next step promises under 0.03 eV, or once they are under 0.35 eV/Å and two steps have gained under 0.03 eV.", "check_against_measurements": {"summary": "The calculated electron barriers were compared with 84 published values, for cleanly laid metals and a few silicides on 16 semiconductors, and their difference between two semiconductors under one contact was 0.42 eV off (root mean square), or 0.38 eV without two partly finished cases. Diamond, SiC, GaN and ZnO were then set aside, as their barriers had been 0.6 to 1.2 eV off in separate checks of changing the contact, and on the other eleven it was 0.30 eV off, against 0.58 eV for predicting none, with barriers that were 0.16 eV too low on average, and nearly 0.4 eV on ZnS, ZnTe and CdTe. The difference between two contacts on one III–V crystal was worse than predicting none, and so was that between two nitrides or other such compounds on Si or Ge. On Ge, counting a later comparison, six of the seven contacts that were calculated under 0.35 eV measure 0.49 to 0.60. The ordered alloys, InAs, GaSb, AlSb, AlP, BP, BAs, BeTe, CdSe, the polar faces of CdS, compound contacts on any of these but Si and Ge, hole barriers, interface energies and the effect of changing the face are unchecked.", "properties": {"electron barrier": {"bar": "missed, with an error in a change of 0.42 eV, against a bar of 0.40 and 1.50 for predicting no change, once two partly finished cases are counted", "least_change_taken_as_resolved": "0.45 eV"}}, "failed": {"a barrier's change between two contacts on one III–V crystal": "an error in a change of 0.22 eV, against a bar of 0.40 and 0.17 for predicting no change", "a barrier's change between two nitrides or other such compounds on Si or Ge": "an error in a change of 0.36 eV, against a bar of 0.40 and 0.26 for predicting no change"}}, "known_limit": "Where our DFT code holds a lanthanide's 4f shell in the core, it uses pslibrary's PAW files with an added f projector. That projector was set by agreement with VASP, so a repeat in VASP isn't wholly independent.", "notes": ["the 4f electrons of Sm are held in the core, as for a trivalent atom", "every interface is clean and at 0 K; the search lets the outer 3 to 4 Å of each crystal mix, which for a reactive metal can take up most or all of the contact, as that may be only 11 Å thick", "the search is short and can miss the lowest arrangement, and the barriers have no image lowering or band bending", "the k-mesh is shifted to leave out the zone's centre, so states at a band's very edge aren't sampled; a negative barrier means that the Fermi level lies in the band, and its size is rough", "VASP supplied the band edges' small steps from the k-mesh to the true extrema, and the spin–orbit shift", "the learned potential was given Y in place of Sm"], "caution": "Some of these results are doubtful; see the notes after them.", "electron_barrier_eV": 0.46, "hole_barrier_eV": 1.11, "hse06_band_gap_eV": 1.57, "interface_energy_J_per_m2": -2.56, "interface_energy_with_no_reservoir_J_per_m2": -2.37, "values_are": "means over the cells", "cells_without_a_result": 0, "barrier_standard_error_eV": 0.21, "barrier_standard_error_is": "from the difference between a cell's two interfaces", "chemical_potentials_against_the_elements_eV": {"Al": -0.27, "Sb": -0.27, "Sm": 0.0}, "cells": [{"contact_face": "(0001)", "contact_strains_percent": [1.5, -2.3], "area_angstrom2": 57.3, "formula": "Al23Sb28Sm41", "electron_barrier_eV": 0.46, "hole_barrier_eV": 1.11, "interface_energy_J_per_m2": -2.56, "rough_electron_barriers_at_the_semiconductors_upper_and_lower_faces_from_the_field_in_its_middle_eV": [0.25, 0.67], "k_mesh": [4, 4, 1], "largest_force_eV_per_angstrom": 0.05, "relaxation_settled": true, "thickest_mixed_layer_angstrom": 5.0, "contact_atoms": 41, "contact_atoms_over_3.6_angstrom_from_the_semiconductors": 20, "structure_from_the_learned_potential": {"lattice_angstrom": [[4.37, 4.37, 0.0], [-8.74, 4.37, 0.0], [2.893, -3.436, 48.414]], "species": ["Sm", "Sm", "Sm", "Sm", "Sm", "Al", "Sm", "Sb", "Sb", "Sm", "Sm", "Sb", "Al", "Sm", "Sm", "Sb", "Sb", "Sb", "Al", "Al", "Al", "Sb", "Sb", "Sb", "Al", "Al", "Al", "Sb", "Sb", "Sb", "Al", "Al", "Al", "Sb", "Sb", "Sb", "Al", "Al", "Al", "Sb", "Sb", "Sb", "Al", "Al", "Al", "Sb", "Sb", "Sb", "Al", "Al", "Al", "Sb", "Sb", "Sb", "Sm", "Sm", "Sm", "Al", "Al", "Sb", "Al", "Sm", "Sm", "Sm", "Sb", "Sb", "Sb", "Sm", "Sm", "Sm", "Sm", "Sm", "Sm", "Sm", "Sm", "Sm", "Sm", "Sm", "Sm", "Sm", "Sm", "Sm", "Sm", "Sm", "Sm", "Sm", "Sm", "Sm", "Sm", "Sm", "Sm", "Sm"], "cartesian_positions_angstrom": [[-1.126, 1.137, -17.388], [-0.28, 4.566, -16.966], [-6.439, 6.351, -16.962], [-3.813, 3.709, -16.838], [-2.919, 7.184, -16.826], [-0.008, 2.263, -14.868], [2.173, 4.433, -14.386], [-0.425, 6.535, -14.293], [-4.473, 6.217, -14.297], [-2.163, 3.995, -13.435], [-7.004, 4.493, -13.412], [0.746, 3.006, -12.202], [-1.154, 1.156, -11.944], [0.14, 6.18, -11.228], [-4.776, 6.709, -11.228], [-6.502, 4.161, -10.316], [-2.409, 4.368, -10.334], [2.243, 4.362, -9.655], [-4.426, 4.354, -8.56], [-0.206, 4.352, -8.508], [-8.529, 4.39, -8.424], [-4.36, 6.525, -6.969], [0.01, 2.214, -6.952], [-4.396, 2.187, -6.985], [-2.185, 2.185, -5.408], [-2.185, 6.555, -5.408], [2.185, 2.185, -5.408], [-2.185, 4.37, -3.863], [-6.555, 4.37, -3.863], [2.185, 4.37, -3.863], [-8.74, 4.37, -2.318], [0.0, 4.37, -2.318], [-4.37, 4.37, -2.318], [0.0, 2.185, -0.772], [-4.37, 2.185, -0.772], [-4.37, 6.555, -0.772], [-2.185, 6.555, 0.772], [-6.555, 6.555, 0.772], [-2.185, 2.185, 0.772], [-6.555, 4.37, 2.318], [2.185, 4.37, 2.318], [-2.185, 4.37, 2.318], [0.0, 4.37, 3.863], [-4.37, 4.37, 3.863], [0.0, 0.0, 3.863], [-4.37, 2.185, 5.408], [-4.37, 6.555, 5.408], [0.0, 2.185, 5.408], [-6.558, 6.398, 6.924], [-2.188, 2.326, 6.907], [-2.181, 6.567, 6.953], [2.164, 4.39, 8.385], [-2.209, 4.393, 8.679], [-6.544, 4.35, 8.703], [-4.395, 6.632, 9.647], [-4.361, 2.127, 9.686], [-0.012, 2.247, 9.717], [-2.234, 5.754, 11.626], [2.27, 4.681, 11.072], [-6.555, 6.182, 11.742], [-2.233, 2.957, 11.774], [0.103, 4.55, 13.256], [-0.041, 0.19, 13.327], [-4.423, 4.573, 13.386], [-2.247, 6.684, 14.335], [2.195, 2.489, 14.723], [-2.096, 2.388, 14.48], [-4.407, 6.999, 16.808], [-2.012, 4.51, 16.748], [0.273, 1.79, 16.879], [-5.465, 3.655, 16.85], [1.515, 4.97, 16.847], [-3.468, 2.884, 19.692], [-0.042, 3.788, 19.792], [-6.16, 5.568, 19.718], [-2.591, 6.417, 19.771], [3.493, 4.614, 19.802], [-1.502, 2.297, 22.682], [1.997, 3.164, 22.686], [-4.116, 4.918, 22.654], [-0.616, 5.797, 22.682], [-7.61, 4.045, 22.686], [-3.49, 2.898, 25.59], [0.009, 3.775, 25.615], [-6.136, 5.543, 25.589], [-2.636, 6.396, 25.613], [3.481, 4.673, 25.615], [1.444, 5.24, 28.622], [0.57, 1.746, 28.622], [-5.469, 3.572, 28.437], [-1.974, 4.334, 28.499], [-4.704, 7.065, 28.495]]}, "structure_relaxed_in_r2scan": {"lattice_angstrom": [[4.37, 4.37, 0.0], [-8.74, 4.37, 0.0], [2.859, -3.488, 48.703]], "species": ["Sm", "Sm", "Sm", "Sm", "Sm", "Al", "Sm", "Sb", "Sb", "Sm", "Sm", "Sb", "Al", "Sm", "Sm", "Sb", "Sb", "Sb", "Al", "Al", "Al", "Sb", "Sb", "Sb", "Al", "Al", "Al", "Sb", "Sb", "Sb", "Al", "Al", "Al", "Sb", "Sb", "Sb", "Al", "Al", "Al", "Sb", "Sb", "Sb", "Al", "Al", "Al", "Sb", "Sb", "Sb", "Al", "Al", "Al", "Sb", "Sb", "Sb", "Sm", "Sm", "Sm", "Al", "Al", "Sb", "Al", "Sm", "Sm", "Sm", "Sb", "Sb", "Sb", "Sm", "Sm", "Sm", "Sm", "Sm", "Sm", "Sm", "Sm", "Sm", "Sm", "Sm", "Sm", "Sm", "Sm", "Sm", "Sm", "Sm", "Sm", "Sm", "Sm", "Sm", "Sm", "Sm", "Sm", "Sm"], "cartesian_positions_angstrom": [[-1.124, 1.18, -17.454], [-0.286, 4.614, -17.075], [-6.408, 6.399, -17.099], [-3.805, 3.774, -16.908], [-2.901, 7.258, -16.92], [0.027, 2.272, -14.904], [2.204, 4.437, -14.509], [-0.449, 6.543, -14.367], [-4.444, 6.201, -14.376], [-2.199, 3.984, -13.471], [-6.985, 4.472, -13.429], [0.78, 3.013, -12.254], [-1.162, 1.113, -12.018], [0.128, 6.177, -11.242], [-4.772, 6.706, -11.223], [-6.51, 4.158, -10.255], [-2.394, 4.345, -10.296], [2.228, 4.409, -9.643], [-4.424, 4.336, -8.562], [-0.217, 4.325, -8.486], [-8.55, 4.384, -8.407], [-4.365, 6.514, -6.952], [0.011, 2.198, -6.918], [-4.394, 2.175, -6.962], [-2.185, 2.185, -5.408], [-2.185, 6.555, -5.408], [2.185, 2.185, -5.408], [-2.185, 4.37, -3.863], [-6.555, 4.37, -3.863], [2.185, 4.37, -3.863], [-8.74, 4.37, -2.318], [0.0, 4.37, -2.318], [-4.37, 4.37, -2.318], [0.0, 2.185, -0.772], [-4.37, 2.185, -0.772], [-4.37, 6.555, -0.772], [-2.185, 6.555, 0.772], [-6.555, 6.555, 0.772], [-2.185, 2.185, 0.772], [-6.555, 4.37, 2.318], [2.185, 4.37, 2.318], [-2.185, 4.37, 2.318], [0.0, 4.37, 3.863], [-4.37, 4.37, 3.863], [0.0, 0.0, 3.863], [-4.37, 2.185, 5.408], [-4.37, 6.555, 5.408], [0.0, 2.185, 5.408], [-6.554, 6.463, 6.924], [-2.195, 2.351, 6.906], [-2.179, 6.594, 6.933], [2.162, 4.432, 8.378], [-2.202, 4.435, 8.636], [-6.546, 4.383, 8.627], [-4.386, 6.664, 9.655], [-4.363, 2.188, 9.675], [-0.029, 2.303, 9.688], [-2.236, 5.655, 11.61], [2.261, 4.663, 11.063], [-6.575, 6.192, 11.735], [-2.245, 2.876, 11.794], [0.11, 4.526, 13.274], [-0.013, 0.139, 13.299], [-4.473, 4.46, 13.402], [-2.31, 6.598, 14.341], [2.201, 2.541, 14.632], [-2.073, 2.368, 14.46], [-4.478, 6.914, 16.891], [-2.047, 4.408, 16.863], [0.385, 1.706, 16.933], [-5.466, 3.53, 16.908], [1.479, 5.044, 16.932], [-3.472, 2.861, 19.786], [-0.017, 3.776, 19.865], [-6.155, 5.535, 19.794], [-2.601, 6.392, 19.817], [3.492, 4.632, 19.874], [-1.441, 2.272, 22.77], [2.049, 3.151, 22.773], [-4.064, 4.903, 22.77], [-0.573, 5.782, 22.783], [-7.565, 4.018, 22.774], [-3.477, 2.895, 25.688], [0.009, 3.779, 25.694], [-6.126, 5.536, 25.683], [-2.615, 6.41, 25.719], [3.485, 4.662, 25.703], [1.442, 5.207, 28.71], [0.539, 1.746, 28.692], [-5.483, 3.572, 28.565], [-1.995, 4.34, 28.63], [-4.704, 7.06, 28.623]]}}], "notes_on_the_results": {"notes": ["in cell 1 the two interfaces together are rich in the semiconductor's anions, as the search could choose among a face's endings and add atoms; a real contact with fewer to draw on could have another barrier", "in its cell the two crystals have mixed, so the interface isn't abrupt: the barrier there is that of the mixed layer found, and not of the contact's own crystal and face, and the interface energy includes the heat of that reaction, as far as this thin cell and short search let it go", "the search could add or remove atoms at the chemical potentials given, as if from a reservoir, and the interface energy includes what that gained; had the two crystals been their only source, with pure elements left over, the same cells would give −2.37 J/m², or less if those elements reacted in turn"]}, "run_times": ["structure search with the learned potential PET-MAD (92 atoms): 412 s on 16 vCPUs (AMD EPYC).", "r²SCAN relaxation in our DFT code (92 atoms): 109 s on 16 vCPUs (AMD EPYC).", "r²SCAN single point in our DFT code (92 atoms): 674 s on 16 vCPUs (Intel Xeon)."]}